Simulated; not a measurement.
{"formula": "Sr2Pt4CuAl3", "space_group": "P-4m2", "property": "plasma frequency and Fermi velocity", "method": {"name": "r²SCAN", "program": "The DFT code and BoltzTraP2 26.3.1", "known_error": "In our tests on 28 metals, its plasma frequencies missed the measured ones by 13% in the median and were mostly too high, most of all in the magnets Fe and FeSn, at 1.7 and 2.6 times the measured."}, "notes": ["BoltzTraP2 interpolated the bands from 276 irreducible k-points. The sums over the Fermi surface are at 300 K, without spin–orbit coupling. The plasma frequency is Drude's, unscreened. All electrons are taken to have one mean free path λ, which isn't calculated. Correlations that make electrons heavier are left out."], "values": {"plasma_frequency_eV": 4.59, "rms_fermi_velocity_1e5_m_per_s": 6.29, "resistivity_times_mean_free_path_1e-16_ohm_m2": 15.1, "lowest_plasma_frequency_eV": 3.24, "highest_plasma_frequency_eV": 5.14, "resistivity_times_mean_free_path_along_best_axis_1e-16_ohm_m2": 12.1, "resistivity_times_mean_free_path_along_worst_axis_1e-16_ohm_m2": 29.9}, "structure": {"cell": {"a": 4.362, "c": 10.178}, "sites": [["Sr", "2g", 0, 0.5, 0.2529], ["Pt", "1a", 0, 0, 0], ["Pt", "1b", 0.5, 0.5, 0], ["Pt", "2g", 0, 0.5, 0.6326], ["Cu", "1c", 0.5, 0.5, 0.5], ["Al", "1d", 0, 0, 0.5], ["Al", "2g", 0, 0.5, 0.8783]], "relaxed_in": "r²SCAN", "starting_structure": "a calculated one from the Alexandria database"}, "ground_state": {"method": "r²SCAN", "program": "dft", "energy_above_hull_meV_per_atom": 34, "magnetic_order": "none"}, "notes_on_the_results": {"notes": ["The plasma frequency is 5.14 eV in the ab plane and 3.24 along c, with a root mean square of 4.59. On their own k-mesh, these sums have 0.40 states per eV and atom at the Fermi level.", "The resistivity times λ is 12.1 × 10⁻¹⁶ Ω m² in the ab plane and 29.9 along c, with a harmonic mean of 15.1."]}, "run_times": {"this_property": ["r²SCAN single point with band energies (10 atoms, 256 k-points, bands at 50 k-points): 26 s on 4 vCPUs (AMD EPYC).", "r²SCAN single point with band energies, 4 runs (10 atoms, 256 k-points): from 20 s (bands at 126 k-points) to 23 s (bands at 320 k-points) on 16 vCPUs (AMD EPYC), summing to 86 s.", "BoltzTraP2, band interpolation and Boltzmann transport, 3 runs (10 atoms, 9 bands): from 8 s (126 irreducible k-points) to 10 s (276 irreducible k-points) on 4 vCPUs (AMD EPYC), summing to 27 s.", "Together these used 26 vCPU-minutes."]}}